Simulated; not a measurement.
{"formula": "Ag2GaAlS4", "space_group": "I-4", "property": "point defect", "of": {"defect": "N on S's site"}, "method": {"name": "r²SCAN supercell at one k-point, searched from several starting structures in PBEsol, corrected for its size, and set against HSE06's band edges", "program": "VASP 6.6.1, with our DFT code for the band edges and the permittivity, and pydefect 0.10.1 for the correction", "known_error": "Twenty-four acceptors' levels were 0.26 eV from measured ones on average, and mostly too deep; formation energies were 0.5 eV off for Schottky and Frenkel pairs, nearly all in halides, and a like calculation of neutral oxygen vacancies was 0.8 eV off."}, "notes": ["Charges from +3 to −1 were calculated, in a supercell of 48 atoms whose images lie 10.5 Å apart. There, at one mean-value k-point, away from Γ, VASP relaxed 14 defect structures with PBEsol, and then, with r²SCAN, the best at each charge that the defect held. A relaxation stops, often at its first step in the second functional, once it is predicted to gain under 4 meV more in the first or 8 meV in the second, and that gain is counted. One that runs out of steps may have up to 50 meV left. The size correction (after Kumagai and Oba) uses a static permittivity of 8.2 to 8.3 by axis.", "N₂ is taken as no richer than at 1000 K and 1 bar, and all else is at 0 K.", "The remaining notes are on the crystal's structure and ground state.", "r²SCAN puts Cu's and Ag's filled d levels too high, so such a compound's gap is typically 0.6 to 1.1 eV too narrow, and can close."], "caution": "Some of these results are doubtful; see the notes after them.", "values": {"host_band_gap_eV": 2.71, "stable_charges": [0, -1], "transition_levels": [{"charges": "0/-1", "above_valence_band_eV": 0.85, "below_conduction_band_eV": 1.86}], "formation_energy_with_fermi_level_at_valence_band_top_eV": {"+2": 3.13, "+1": 3.51, "0": 2.87, "-1": 3.72}, "formation_energy_with_fermi_level_in_mid_gap_eV": 2.37, "growth_for_these_energies": {"favours_the_defect": "most", "chemical_potentials_from_elements_at_0_K_eV": {"N": -1.03, "S": -0.71}, "in_equilibrium_with": ["elemental Ag", "N₂ gas at 1000 K and 1 bar", "solid AgGaS₂ from the Materials Project", "solid AlN from the Materials Project"]}, "unpaired_electrons": {"0": 1, "-1": 0}}, "structure": {"cell": {"a": 5.745, "c": 10.36}, "sites": [["Ag", "2a", 0, 0, 0], ["Ag", "2c", 0, 0.5, 0.25], ["Ga", "2b", 0, 0, 0.5], ["Al", "2d", 0, 0.5, 0.75], ["S", "8g", 0.2078, 0.2514, 0.6262]], "relaxed_in": "r²SCAN", "starting_structure": "a calculated one from the Open Quantum Materials Database"}, "ground_state": {"method": "r²SCAN", "program": "our DFT code", "energy_above_hull_meV_per_atom": 1, "magnetic_order": "none"}, "notes_on_the_results": {"notes": ["Aligned by the mean electrostatic potential, HSE06's valence-band top lies 0.52 eV below r²SCAN's, and its conduction-band bottom 0.17 eV above r²SCAN's, whose gap is 2.02 eV with the supercell's settings. Unless it is said below, a deep level stays put while those edges move, so its depth changes by that edge's shift.", "No positive state was found to be stable in the gap (though the crossing (+2/0) lies only 0.13 eV inside the valence band).", "At a charge of −1, it has 1 Al at 1.80 Å, 1 Ga at 1.86 Å and 2 Ag at 2.26 Å, where S had 1 Al at 2.26 Å, 1 Ga at 2.28 Å and 2 Ag at 2.56 Å, and lies 0.3 Å off the site. At a charge of 0, with one unpaired electron and 62% of the atoms' spin on one N and two Ag, it has 1 Al at 1.84 Å, 1 Ga at 1.91 Å and 2 Ag at 2.24 Å, where S had 1 Al at 2.26 Å, 1 Ga at 2.28 Å and 2 Ag at 2.56 Å.", "At a charge of +1 it or the atoms near it can rearrange, but the best such structure that was found misses being stable by 0.63 eV where it comes nearest: it has 1 S at 1.85 Å, 1 Al at 1.88 Å, 1 Ga at 1.94 Å and 1 Ag at 2.36 Å, where S had 1 Al at 2.26 Å, 1 Ga at 2.28 Å and 2 Ag at 2.56 Å (of which 1 Ag is now 3.94 Å away), and lies 0.9 Å off the site, and one S atom has moved 1.1 Å towards the defect's site.", "These energies put the crystal 1 meV per atom above its competing phases of other formulas, which is within the functional's error, so it is taken as level with them, which narrows the chemical potentials' range or fixes them.", "The following capture's numbers are only for information, and aren't settled, since its level may in truth be shallow. At a charge of 0 the defect can capture an electron from the conduction-band bottom, which frees 1.86 eV. The atoms then move, by 1.9 amu^½ Å in mass-weighted distance, and give 0.19 eV to phonons, so the emission peaks at 1.67 eV. Of that relaxation, 0.10 eV is the correction for the cell's size, mostly for the ions' polarisation beyond it. The motion and its forces are only those within the cell. By the forces that set off that motion, the phonons' mean energy is 47 meV, and so the Huang–Rhys factor is 4.1. That makes the band 0.22 eV wide at half its height in the cold, and 0.26 eV at 300 K. The two states' parabolas cross 3.6 eV up, which is the classical barrier to capture without light. Any error in HSE06's gap passes into these energies.", "At a charge of 0 and −1 at least one starting structure didn't settle, or rearranged the whole cell, and is left out.", "With the Fermi level at the valence-band top, the formation energy is 4.40 eV at a charge of +3. By these runs that charge is never stable, and in a larger cell the defect may not keep it.", "The depth of the level (0/−1) is nearly all the valence-band top's move to HSE06's and the size correction, so it may in truth be shallow. Only the nearest neighbours are listed, so longer bonds may be left out. HSE06 often makes so wide a gap too narrow, by a few tenths of an eV or, in the widest, by over 2 eV, so levels may lie further from one edge or both than is given, and one just inside the true gap may be missed. The edges' error also passes into the formation energies of charged states, and of those with a shallow or localised carrier."]}, "run_times": {"this_property": ["Our DFT code, r²SCAN single point (8 atoms, 4×4×4 k-mesh): 5 s on 4 vCPUs (Intel Xeon 6975P-C).", "Our DFT code, HSE06 single point with band energies (8 atoms, 4×4×4 k-mesh, bands at 2 k-points): 46 s on 16 vCPUs (AMD EPYC).", "Our DFT code, r²SCAN single point with band energies (8 atoms, 5×5×5 k-mesh, bands at 4 k-points): 10 s on 4 vCPUs (AMD EPYC).", "Our DFT code, r²SCAN DFPT Γ-point phonons, permittivity and Born charges with their ground state (8 atoms, 5×5×5 k-mesh, further k-points of its own for the field's response): 37 s on 16 vCPUs (AMD EPYC).", "pydefect, finite-size charge corrections, 22 runs: 2 to 3 s each on 4 vCPUs, summing to 50 s.", "Its runs, timed or not, include those on the perfect crystal, and any on an element, but not those behind its hull of competing phases."]}}